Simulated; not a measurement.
{"formula": "AlTiW2O8", "space_group": "P-1", "property": "a calculation that gave no result", "of": {"calculation": "magnetocrystalline anisotropy", "settings": {"functional": "r2SCAN", "self-consistent": false}}, "method": {"name": "magnetocrystalline anisotropy, for the crystal as relaxed in r²SCAN+U (U = 1.4 eV on Ti and 3 eV on W)", "program": "dft"}, "notes": ["The remaining notes are on the crystal's structure and ground state.", "The gap in r²SCAN+U may be too narrow, but a U on Mo or W can also open a gap in a crystal that is really a metal.", "The magnetic orders were compared without spin–orbit coupling, which is strong on W, and can change which is lowest.", "r²SCAN+U can choose the wrong magnetic order, or give one to a crystal that really has none.", "With a U, an order of the d orbitals can distort a crystal far more than it really does."], "caution": "The crystal's structure or ground state is in some doubt; see the notes after the results.", "structure": {"cell": {"a": 5.014, "b": 5.496, "c": 9.139, "alpha": 89.46, "beta": 89.07, "gamma": 89.05}, "sites": [["Al", "2i", 0.2453, 0.3441, 0.2504], ["Ti", "2i", 0.2491, 0.3521, 0.74], ["W", "2i", 0.2539, 0.8346, 0.001], ["W", "2i", 0.2566, 0.8469, 0.4975], ["O", "2i", 0.0774, 0.6299, 0.6449], ["O", "2i", 0.0858, 0.6076, 0.1357], ["O", "2i", 0.0949, 0.1178, 0.1112], ["O", "2i", 0.0982, 0.1288, 0.6212], ["O", "2i", 0.399, 0.1216, 0.3777], ["O", "2i", 0.4153, 0.6022, 0.3598], ["O", "2i", 0.4176, 0.1331, 0.8838], ["O", "2i", 0.4275, 0.643, 0.8646]], "relaxed_in": "r²SCAN+U (U = 1.4 eV on Ti and 3 eV on W)", "starting_structure": "a calculated one from the Materials Project"}, "ground_state": {"method": "r²SCAN+U", "program": "dft", "energy_above_hull_meV_per_atom": 45, "magnetic_order": "antiferromagnetic"}, "notes_on_the_results": {"notes": ["The anisotropy is not settled, since second variation couldn't be solved, and self-consistent runs alone aren't made for an order of so low a symmetry. The finest k-mesh has 64 points, with a smearing of 0.05 eV.", "The remaining notes are on the crystal's structure and ground state.", "The crystal's relaxation began in space group P2/c with 24 atoms in the primitive cell, and didn't keep that symmetry.", "Against the structure on which the magnetic orders were first compared, the lowest one's relaxation strains the crystal by up to 1.1% and shifts atoms by up to 0.10 Å.", "A U works against bonds between atoms of Mo or W, and favours moments in their place. In this crystal, atoms of Mo or W have moments, and their polyhedra share edges or faces. Not all such neighbours really bond. But if these do, their moments, their couplings and the gap may be false, and a form with shorter bonds may be more stable. An oxide may also seem much more stable than it is: of 36 with such moments, the U lowered the energy above the hull in 28, and by over 100 meV per atom in 11."]}, "run_times": {"this_calculation": ["r²SCAN single point with force-theorem magnetic anisotropy, stopped by an error (24 atoms, 50 k-points, spin-polarised): 94 s on 16 vCPUs (AMD EPYC).", "r²SCAN single point, 4 runs (24 atoms, spin-polarised): from 47 s to 56 s (both of those: 64 k-points) on 16 vCPUs (AMD EPYC), summing to 3.5 min.", "pymatgen, Ewald sums of magnetic dipoles: 1 s on 4 vCPUs (AMD EPYC).", "Together these used 81 vCPU-minutes."]}}